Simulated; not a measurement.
{"formula": "Zr2NiIr3Si4", "space_group": "P-4m2", "property": "Mössbauer parameters", "of": {"nucleus": "193Ir"}, "method": {"name": "r²SCAN", "program": "dft", "known_error": "These runs use's own PAW data, which differ from the ground state's."}, "notes": ["Spin–orbit coupling is left out, which can move the gradients at and beside Ir. In our tests it moved some heavy elements' by next to nothing, and Bi's in Bi₂Se₃ by over half."], "values": {"sites": {"Ir1": {"isomer_shift_mm_per_s": 0.45, "quadrupole_splitting_mm_per_s": -2.49, "Vzz_1e21_V_per_m2": -16.2, "asymmetry": 0, "Vzz_axis": "along c"}, "Ir2": {"isomer_shift_mm_per_s": 1.23, "quadrupole_splitting_mm_per_s": -1.62, "Vzz_1e21_V_per_m2": -10.5, "asymmetry": 0.05, "Vzz_axis": "along c (towards a neighbouring Si)"}}, "mean_isomer_shift_mm_per_s": 0.97}, "structure": {"cell": {"a": 3.833, "c": 10.382}, "sites": [["Zr", "2g", 0, 0.5, 0.2283], ["Ni", "1a", 0, 0, 0], ["Ir", "1b", 0.5, 0.5, 0], ["Ir", "2g", 0, 0.5, 0.6384], ["Si", "1c", 0.5, 0.5, 0.5], ["Si", "1d", 0, 0, 0.5], ["Si", "2g", 0, 0.5, 0.8643]], "relaxed_in": "r²SCAN", "starting_structure": "a calculated one from the Alexandria database"}, "ground_state": {"method": "r²SCAN", "program": "dft", "energy_above_hull_meV_per_atom": 48, "magnetic_order": "none"}, "notes_on_the_results": {"notes": ["The parameters are for atoms at rest. Velocities are for the γ ray of 73 keV. The splitting has the sign of eQVzz, for the ground level's tabulated quadrupole moment Q of +751 mb (Stone, IAEA, INDC(NDS)-0833, 2021). A site's number counts its element's sites in the structure's order.", "By Löwdin's projections in the DFT code, Ir1's d orbitals hold 8.09 electrons, and dxy + dx²−y² − (dxz + dyz)/2 − dz² is +0.01, with z along the axis of Vzz; Ir2's d orbitals hold 8.16 electrons, and dxy + dx²−y² − (dxz + dyz)/2 − dz² is +0.07, with z along the axis of Vzz. These counts move charge from anions to cations, so they compare only between sites with like neighbours, and to about 0.03 electron. A positive imbalance makes Vzz more positive, but uneven p orbitals, which aren't counted, often outweigh it.", "The isomer shift is against Ir metal, from the density at the nucleus by a straight line that is fitted to the measured shifts of 7 sites. So few sites make the known error itself unsure, and five of them are complex ions, which we calculated in salts of our own choice."]}, "run_times": {"this_property": ["r²SCAN single point with electric field gradients (10 atoms, 2,560 k-points): 93 s on 4 vCPUs (Intel Xeon).", "r²SCAN single point with electric field gradients on a coarser k-mesh as a check (10 atoms, 1,176 k-points): 73 s on 4 vCPUs (Intel Xeon).", "r²SCAN single point (10 atoms, 588 k-points): 37 s on 4 vCPUs (AMD EPYC).", "Together these used 14 vCPU-minutes."]}}